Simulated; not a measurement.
{"formula": "Na3In3VCl8", "space_group": "R-3m", "property": "band gap", "method": {"name": "HSE06, without phonons or spin–orbit coupling", "program": "dft", "known_error": "In our tests on 44 magnetic insulators of 3d metals, HSE06 missed the measured gap, mostly an edge of absorption, by 0.7 eV on average, and was usually too wide."}, "notes": ["The least direct gap is taken within one spin.", "HSE06's band edges were sought on its k-mesh, at points where the ground state's bands lie at or near their edges, and where its own levels pointed to a narrower gap. So a place that symmetry doesn't fix is usually taken from those bands, and is only rough.", "HSE06 can hold up moments and open a false gap in a compound that is really a metal, as many with one d electron or a mixed valence are.", "HSE06 with spin–orbit coupling isn't set up here for magnets.", "Spin–orbit coupling, which is left out, may change this gap.", "Coordinates of k are in the reciprocal axes of the conventional cell.", "The remaining notes are on the crystal's structure and ground state.", "r²SCAN+U+rVV10 can choose the wrong magnetic order, or give one to a crystal that really has none."], "caution": "The crystal's structure or ground state is in some doubt; see the notes after the results.", "structure": {"cell": {"a": 7.898, "c": 22.255}, "sites": [["Na", "9d", 0.5, 0, 0.5], ["In", "9e", 0.5, 0, 0], ["V", "3b", 0, 0, 0.5], ["Cl", "6c", 0, 0, 0.236], ["Cl", "18h", 0.1522, 0.8478, 0.5646]], "relaxed_in": "r²SCAN+U+rVV10 (U = 1 eV on V)", "starting_structure": "a calculated one from the Alexandria database"}, "values": {"band_gap_eV": 2.24, "gap_type": "indirect", "valence_top_at": "near k = (0.3, 0.3, 0)", "conduction_bottom_at": "Γ", "least_direct_gap_eV": 2.34, "least_direct_gap_at": "Γ", "band_gap_with_spin_orbit_eV": null, "sizes_of_the_largest_moments_within_atomic_spheres_μB": {"V": 2.53}}, "ground_state": {"method": "r²SCAN+U+rVV10", "program": "dft", "energy_above_hull_meV_per_atom": 54, "band_gap_eV": 1.6, "magnetic_order": "ferromagnetic", "kind_of_order_is_decided_in_this_method": false}, "notes_on_the_results": {"notes": ["Both edges belong to the majority spin.", "The remaining notes are on the crystal's structure and ground state.", "The magnetic order is undecided, since the lowest states are too close to rank with confidence. The spins lie 7.9 Å or more apart and hardly couple, so they would be paramagnetic at all but the lowest temperatures."]}, "run_times": {"this_property": ["HSE06 single point with band energies (15 atoms, 25 k-points, bands at 4 k-points, spin-polarised): 58 s on 16 vCPUs (Intel Xeon)."]}}